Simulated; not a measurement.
{"material": "amorphous SiO₂/largely crystalline HfO₂ with an oxide layer of 75% Na and 25% In", "family": "dipole layers between amorphous silica and largely crystalline hafnia", "design": {"dopant": "In", "codopant": "Na", "share": 75}, "added_cations_1e14_per_cm2": {"In": 1.81, "Na": 5.44}, "method": "Learned potentials made this structure. NEP89 quenched the two films, and PET-MAD relaxed them, and then, with every mass set to 25 u, melted the middle of the stack at 5000 K, held it at 3200 K for 4.5 ps, cooled it to 1400 K in 9 ps and then to 100 K, and relaxed it. r²SCAN at 500 eV (PAW, Γ point, dipole correction) then relaxed it for up to 12 steps, towards 0.12 eV/Å. Atoms tagged 0 stayed where the potentials put them, and those tagged 2 moved as one body. The undoped stacks' and crystalline oxides' values were calculated beforehand in the DFT code, with the same PAW files. A threshold shift is the vacuum step of a blank, which is the same stack with a layer of HfO₂, less this stack's.", "check_against_measurements": "This method missed its check: for six elements, differences between mean shifts were 0.32 V off, where 0.25 was allowed and predicting no change gives 0.44. That supports a large change's direction, and not its size. The other quantities are unchecked. No measured shift was compared for In. No measured shift was compared for Na.", "limits": "There is no silicon channel, gate metal or fixed charge, and the layer was put at the interface by hand. The potentials have no explicit long-range electrostatics. PET-MAD's energies favour large dipoles more than r²SCAN's do, so it probably exaggerates differences between layers. The slab's free faces can set its gap. The melt's height is fixed by an assumed volume for each oxide, which the added thickness mostly repeats.", "note": "This is one small glass. Its step scatters from glass to glass by 0.6 to 1.2 V, depending on the layer, so only the mean of many is a prediction. A state's shares are as the DFT code divides it among the atoms, and another division would give other shares.", "zero_of_the_shifts": "The blank only adds HfO₂ to HfO₂, which should shift nothing, yet its vacuum step lies 0.26 ± 0.05 V from that of the stack with no layer, for an unknown cause. So the zero of these shifts is unsure by about that much, and those from the blank were mostly more negative than the measured ones.", "threshold_shift_of_all_cells_V": {"mean": -1.382, "standard_error": 0.087, "cells": 126, "mean_from_the_stack_with_no_layer": -1.115}, "r2SCAN": {"vacuum_step_hafnia_less_silica_eV": 0.316, "slab_gap_eV": 0.816, "highest_filled_state_shares": {"O": 0.95, "Si": 0.0, "Hf": 0.05, "In": 0.0, "Na": 0.0}, "lowest_empty_state_shares": {"O": 0.46, "Si": 0.02, "Hf": 0.01, "In": 0.5, "Na": 0.01}, "threshold_shift_V": -2.174, "largest_force_left_eV_per_angstrom": 0.262, "dopants": {"In": {"effective_coordination_number": 4.36, "oxygen_bond_angstrom": 2.086, "share_of_its_oxygens_on_Si": 0.5, "share_of_its_oxygens_on_Hf": 0.5}, "Na": {"effective_coordination_number": 4.48, "oxygen_bond_angstrom": 2.366, "share_of_its_oxygens_on_Si": 0.37, "share_of_its_oxygens_on_Hf": 0.7}}, "Si_O_Si_bridges": 45, "oxygens_on_one_Si": 6, "O_O_bonds": 0}, "structure_from_the_learned_potentials": {"cell_angstrom": [10.5, 10.5, 28.0], "elements": "O O Si O Si O O O O O Si Si O O O O O O O Si O O Si O O O O O Si O O O O Si O Si O Si O O Si O O O Si O O O Si O Si Si Si Si Si O O O O O O O O O Si Si Si Si O Si O Si Hf O O O Hf Hf O O O O O O Hf Hf O O O O O O O O O O O O O O O Hf Hf O O Hf Hf O O Hf Hf O O O Hf O O Hf Hf Hf O Hf O O O O O Hf O O Hf Hf O Hf O O O O Hf Hf O O Hf Hf O O O O In Na O Na In Na Na Na Na O", "tags": "00010011011110000011101100110101000001010110010010111111110011111000000011221221212122212111122122222211211112222122112211212112221121111212111211111111111111", "positions_angstrom": [[3.497, 2.172, 6.184], [4.709, 10.22, 8.511], [0.591, 2.062, 8.546], [7.297, 2.475, 9.006], [2.102, 1.363, 6.194], [1.678, 7.81, 5.086], [0.933, 2.009, 10.099], [4.067, 7.017, 13.105], [9.574, 1.588, 8.202], [8.595, 0.732, 10.498], [6.982, 3.936, 9.541], [9.486, 4.902, 11.158], [5.847, 3.98, 10.688], [1.025, 2.388, 5.529], [9.637, 4.157, 6.277], [4.038, 8.484, 5.738], [7.383, 0.137, 8.153], [5.687, 0.768, 6.344], [4.556, 8.422, 10.855], [4.334, 4.496, 11.125], [9.988, 6.264, 10.436], [10.448, 8.305, 8.819], [4.707, 0.999, 9.533], [8.465, 4.312, 10.082], [1.365, 6.654, 7.467], [8.922, 6.267, 7.898], [8.093, 7.935, 10.086], [2.312, 7.794, 9.755], [2.509, 8.99, 5.844], [7.51, 2.011, 12.435], [2.26, 10.498, 5.319], [3.135, 3.577, 10.472], [4.19, 7.248, 8.115], [8.236, 1.189, 9.021], [9.948, 6.637, 5.551], [6.011, 10.142, 7.485], [7.526, 5.428, 5.857], [3.899, 7.374, 9.76], [5.747, 3.474, 6.259], [7.432, 9.792, 12.127], [4.978, 2.168, 6.798], [9.09, 7.82, 12.576], [0.34, 4.154, 11.642], [4.911, 2.234, 8.442], [9.001, 5.64, 6.406], [6.487, 7.495, 12.288], [5.216, 6.1, 6.219], [1.629, 1.094, 7.743], [0.76, 3.305, 12.993], [0.963, 3.523, 7.906], [4.937, 8.163, 12.478], [9.307, 7.182, 9.228], [7.286, 0.74, 11.47], [2.342, 2.241, 10.85], [7.81, 8.25, 11.705], [4.149, 5.91, 10.361], [4.876, 9.453, 13.486], [1.84, 2.182, 12.427], [6.573, 4.87, 8.312], [2.074, 9.091, 7.397], [8.565, 4.714, 12.547], [5.9, 0.885, 10.649], [9.807, 2.657, 13.55], [3.363, 1.032, 10.465], [8.266, 3.212, 13.226], [6.244, 4.941, 6.705], [4.938, 7.596, 6.747], [1.471, 7.997, 8.392], [6.199, 8.6, 7.019], [1.042, 6.544, 5.868], [1.518, 5.007, 5.584], [0.704, 3.779, 6.304], [10.083, 9.143, 18.684], [4.693, 2.631, 18.687], [6.458, 6.454, 21.099], [9.958, 3.931, 20.909], [6.304, 3.864, 18.783], [8.208, 5.339, 21.391], [8.204, 9.218, 22.844], [8.426, 10.356, 19.106], [6.458, 3.93, 20.907], [9.997, 4.68, 17.284], [2.958, 6.453, 21.1], [4.223, 4.403, 12.706], [4.708, 5.34, 21.39], [1.206, 0.091, 21.376], [8.211, 6.779, 22.911], [9.498, 1.857, 17.161], [9.957, 1.21, 21.091], [1.287, 7.057, 13.97], [8.286, 5.051, 19.216], [1.019, 9.761, 14.175], [4.717, 5.128, 19.228], [4.705, 9.219, 22.848], [4.708, 6.778, 22.914], [1.178, 5.134, 19.322], [6.455, 9.182, 20.895], [4.706, 3.965, 22.86], [9.958, 6.456, 21.089], [4.706, 1.523, 22.905], [9.958, 9.185, 20.893], [6.459, 7.928, 22.481], [4.97, 9.722, 15.611], [4.575, 10.336, 19.238], [2.958, 9.18, 20.894], [4.541, 6.275, 17.09], [8.482, 6.102, 17.535], [1.382, 4.19, 14.148], [2.898, 4.76, 17.328], [1.207, 5.339, 21.389], [9.958, 7.927, 22.476], [1.208, 3.965, 22.861], [1.207, 1.522, 22.907], [1.272, 2.597, 18.708], [2.958, 7.928, 22.482], [2.957, 1.206, 21.089], [10.439, 9.682, 16.761], [5.54, 3.018, 15.36], [9.958, 2.672, 22.489], [6.457, 2.672, 22.487], [3.025, 9.612, 16.544], [3.013, 3.585, 18.923], [8.206, 3.965, 22.863], [6.546, 5.531, 17.297], [2.956, 3.929, 20.906], [5.304, 7.787, 15.96], [10.254, 6.92, 16.279], [4.706, 0.09, 21.375], [1.203, 6.778, 22.911], [6.457, 1.206, 21.093], [9.9, 3.331, 18.8], [1.225, 5.924, 17.505], [8.207, 1.523, 22.909], [3.087, 9.224, 18.767], [4.615, 4.777, 15.363], [6.594, 2.769, 16.972], [1.252, 10.259, 19.241], [1.206, 9.218, 22.847], [1.268, 8.437, 15.819], [8.207, 0.093, 21.376], [4.619, 1.331, 15.031], [8.614, 7.743, 18.473], [7.775, 1.144, 17.708], [2.957, 2.672, 22.485], [7.96, 2.556, 19.149], [4.168, 7.614, 18.461], [6.612, 10.378, 16.533], [1.281, 7.846, 18.187], [2.979, 5.629, 14.145], [10.087, 5.647, 14.466], [7.256, 3.574, 14.399], [6.391, 8.744, 18.747], [0.524, 8.402, 12.723], [9.822, 0.648, 15.075], [1.28, 1.012, 17.25], [3.091, 0.539, 13.465], [6.065, 5.695, 13.663], [2.613, 6.812, 16.086]]}, "structure_after_r2SCAN": {"cell_angstrom": [10.5, 10.5, 28.0], "elements": "O O Si O Si O O O O O Si Si O O O O O O O Si O O Si O O O O O Si O O O O Si O Si O Si O O Si O O O Si O O O Si O Si Si Si Si Si O O O O O O O O O Si Si Si Si O Si O Si Hf O O O Hf Hf O O O O O O Hf Hf O O O O O O O O O O O O O O O Hf Hf O O Hf Hf O O Hf Hf O O O Hf O O Hf Hf Hf O Hf O O O O O Hf O O Hf Hf O Hf O O O O Hf Hf O O Hf Hf O O O O In Na O Na In Na Na Na Na O", "tags": "00010011011110000011101100110101000001010110010010111111110011111000000011221221212122212111122122222211211112222122112211212112221121111212111211111111111111", "positions_angstrom": [[3.497, 2.172, 6.184], [4.709, 10.22, 8.511], [0.591, 2.062, 8.546], [7.291, 2.468, 8.99], [2.102, 1.363, 6.194], [1.678, 7.81, 5.086], [0.917, 1.899, 10.09], [4.424, 6.696, 12.947], [9.574, 1.588, 8.202], [8.607, 0.718, 10.483], [6.95, 3.918, 9.541], [9.493, 4.857, 11.122], [5.773, 3.966, 10.632], [1.025, 2.388, 5.529], [9.637, 4.157, 6.277], [4.038, 8.484, 5.738], [7.383, 0.137, 8.153], [5.687, 0.768, 6.344], [4.709, 8.264, 10.798], [4.211, 4.394, 10.975], [9.979, 6.227, 10.396], [10.448, 8.305, 8.819], [4.721, 0.992, 9.54], [8.423, 4.301, 10.084], [1.365, 6.654, 7.467], [8.922, 6.267, 7.898], [8.143, 7.993, 10.038], [2.327, 7.843, 9.765], [2.509, 8.99, 5.844], [7.534, 2.059, 12.372], [2.26, 10.498, 5.319], [3.085, 3.459, 10.211], [4.19, 7.248, 8.115], [8.236, 1.189, 9.021], [9.948, 6.637, 5.551], [6.011, 10.142, 7.485], [7.526, 5.428, 5.857], [3.902, 7.32, 9.743], [5.747, 3.474, 6.259], [7.486, 9.807, 12.135], [4.978, 2.168, 6.798], [9.379, 8.014, 12.416], [0.363, 4.108, 11.544], [4.911, 2.234, 8.442], [9.001, 5.64, 6.406], [6.759, 7.427, 12.242], [5.216, 6.1, 6.219], [1.629, 1.094, 7.743], [0.789, 3.283, 12.922], [0.963, 3.523, 7.906], [5.166, 7.958, 12.399], [9.314, 7.179, 9.218], [7.311, 0.752, 11.478], [2.338, 2.176, 10.808], [7.986, 8.316, 11.668], [3.984, 5.815, 10.25], [5.022, 9.248, 13.372], [1.866, 2.147, 12.381], [6.573, 4.87, 8.312], [2.074, 9.091, 7.397], [8.637, 4.703, 12.545], [5.919, 0.869, 10.646], [9.864, 2.585, 13.447], [3.382, 0.959, 10.484], [8.319, 3.19, 13.251], [6.244, 4.941, 6.705], [4.938, 7.596, 6.747], [1.471, 7.997, 8.392], [6.199, 8.6, 7.019], [1.042, 6.544, 5.868], [1.518, 5.007, 5.584], [0.704, 3.779, 6.304], [10.463, 8.849, 18.436], [4.948, 2.626, 17.516], [6.872, 6.088, 20.813], [10.372, 3.565, 20.623], [6.849, 3.627, 18.481], [8.621, 4.973, 21.105], [8.617, 8.852, 22.558], [8.814, 10.021, 18.843], [6.871, 3.564, 20.621], [10.377, 4.414, 17.053], [3.371, 6.088, 20.814], [3.942, 4.133, 12.502], [5.12, 4.974, 21.105], [1.62, -0.275, 21.09], [8.624, 6.413, 22.625], [10.013, 1.578, 16.949], [10.37, 0.845, 20.805], [1.584, 7.087, 13.642], [8.63, 4.729, 18.894], [1.418, 9.77, 13.944], [5.144, 4.687, 18.99], [5.118, 8.853, 22.562], [5.121, 6.412, 22.628], [1.6, 4.809, 19.014], [6.868, 8.816, 20.609], [5.119, 3.599, 22.574], [10.371, 6.091, 20.803], [5.119, 1.157, 22.619], [10.371, 8.819, 20.607], [6.872, 7.563, 22.195], [5.288, 9.543, 15.448], [4.951, 10.064, 18.907], [3.371, 8.814, 20.608], [4.918, 6.037, 16.782], [8.874, 5.828, 17.201], [1.379, 4.22, 14.043], [3.22, 4.641, 17.05], [1.62, 4.973, 21.104], [10.371, 7.561, 22.19], [1.622, 3.599, 22.576], [1.62, 1.157, 22.621], [1.729, 2.299, 18.408], [3.371, 7.562, 22.196], [3.37, 0.84, 20.803], [10.744, 9.434, 16.482], [5.665, 2.756, 15.592], [10.371, 2.307, 22.203], [6.87, 2.306, 22.201], [3.334, 9.371, 16.316], [3.361, 3.41, 18.568], [8.619, 3.599, 22.577], [6.906, 5.297, 17.007], [3.369, 3.564, 20.62], [5.64, 7.565, 15.684], [10.535, 6.678, 15.976], [5.119, -0.276, 21.089], [1.616, 6.412, 22.625], [6.87, 0.84, 20.807], [10.348, 3.017, 18.526], [1.535, 5.703, 17.2], [8.62, 1.157, 22.623], [3.46, 8.92, 18.513], [4.86, 4.56, 15.137], [7.284, 2.536, 16.775], [1.644, 9.95, 18.963], [1.619, 8.852, 22.561], [1.606, 8.272, 15.538], [8.62, -0.273, 21.09], [4.913, 1.094, 14.884], [9.038, 7.398, 18.228], [8.27, 0.867, 17.444], [3.37, 2.306, 22.199], [8.427, 2.208, 18.948], [4.512, 7.28, 18.223], [6.979, 10.15, 16.315], [1.62, 7.591, 17.881], [3.165, 5.429, 13.984], [10.213, 5.914, 13.97], [7.355, 3.525, 14.438], [6.816, 8.503, 18.44], [0.853, 8.505, 12.461], [10.23, 0.574, 14.856], [1.727, 0.689, 16.992], [3.42, 0.503, 13.289], [6.353, 5.599, 13.748], [2.884, 6.624, 15.766]]}, "run_times": ["melt and quench of 2 cells with the learned potential PET-MAD, 64 runs (158 atoms): 2,750 to 7,012 s each on 4 vCPUs (AMD EPYC, Intel Xeon).", "r²SCAN relaxation, 126 runs (158 atoms): 117 to 786 s each on 16 vCPUs (AMD EPYC, Intel Xeon).", "HSE06 single point, 4 runs (158 atoms): 365 to 646 s each on 16 vCPUs (AMD EPYC)."]}